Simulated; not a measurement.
{"film": "amorphous InGaZnO₄ of low density (5.53 g/cm³)", "defect": "one added F", "series": "Added F atoms in amorphous InGaZnO₄ of low density (5.53 g/cm³), from site to site", "method": "Plane-wave PAW DFT in our DFT code, at the one k-point (¼, ¼, ¼) and at the film's own fixed lattice. r²SCAN found the structures, with the middle of a smooth cutoff at 330 eV in the searches and then at 540 eV. HSE06, DD-PBE0 and HISS are single points at those structures, at 510 eV. DD-PBE0 has 1/ε∞ = 0.292 of exact exchange, by the film's calculated ε∞, and HISS is a double range-separated hybrid. An even number of electrons was relaxed without spin, and then tested for a lower magnetic state in r²SCAN, but not in the hybrids. \"HSE06, relaxed\" is no single point, but has each structure converged again in HSE06. At each charge DFT relaxed starting structures about the site. Where a first round of those gave a form of the wanted sort, with an even number of electrons, a learned potential proposed more. The lowest form of that sort was taken, which needn't be the lowest in the cell. Where hops were searched, it then settled, step by step, into any lower minimum that it reaches with its charge kept, either over less than 0.2 eV or, if that minimum is no hop away, by a way no higher than its lowest hop. The film wasn't annealed about it. Only the ion F⁻ was searched, between the film's atoms or in the place of an O that it pushes out. The first starts lay within about 3.5 Å of the chosen O, and were followed wherever they relaxed to. A formation energy has the Fermi level at the same method's conduction edge, counts F from ½F₂ at rest, and has Kumagai and Oba's correction for a charge's images. The edges are from a 2×2×2 mesh through Γ. Electrons that spread over more than a quarter of the atoms are the band's, and give no value. Atoms' charges and spins, lengths and harmonic wavenumbers are r²SCAN's, the last with all but the defect's own atoms held. A free energy adds the ideal gases, those atoms' modes and an O₂'s spin states, less the chosen O's three modes for each O of the film that those atoms include or replace, and no other change in the film's vibrations or edges. To see whether the glass itself had relaxed, each of r²SCAN's forms was undone and relaxed, which can miss a gain. A form one hop away wasn't, and may include one. It's the end of a hop that was recorded, and others may end lower. In, Ga and Zn count as bonded to O, F or N within 2.65, 2.35 and 2.5 Å, and to Cl within 0.35 more. Two anions are bonded within 2.1 Å, or 2.3 with Cl. A metal's count of O leaves out an added O₂. Its bond to O is broken or made if it passes that length by 0.15 Å on both sides. Coordinates are in Å from the middle of the defect's anions, or from the O that has most of a lone hole, as are a form's distances to the chosen site and to other forms. The film's change leaves out any atom that is added or taken out, with its bonds.", "film's_making": "The film is modelled by 8 cubic, periodic and stoichiometric cells of 168 atoms, with no surface and no hydrogen of their own. A learned potential cooled each from a melt, at 10 K/ps from 1,900 to 700 K, in a swollen box that it then released, which left it less dense, with wider voids. r²SCAN relaxed the cells to zero pressure, though a cube keeps a shear stress of about 1 GPa, and aged them: it put a vacancy (neutral, and +2) or a proton at each O, or a hydride beside each metal atom, relaxed, undid that and relaxed again, and kept any form that was over 0.04 eV lower with no O–O or metal–metal bond. A wider search can still find lower ones. A sputtered or ALD film isn't made so, and its structure may differ.", "known_errors": "At 30 sites of ten such defects in three compositions, r²SCAN's search was repeated with up to twice the starts and other random shakes. Of their 55 forms, 51 kept their energy within 0.05 eV. The other four differed by 0.3 to 0.5 eV (20 to 35% of r²SCAN's mean gap), two each way, so a search can miss a lower form. In cells four times as large, relaxed again in r²SCAN at the lower cutoff and with no new search, 55 formation energies moved by 0.13 eV, and 39 levels by 0.12 (root mean squares; both about 9% of that gap). Those of charged added O, of two holes and of two trapped electrons moved by up to 0.5. At the same structures, 16 r²SCAN levels differed in VASP by 0.04 eV, and 47 formation energies by 0.08 (root mean squares; 3 and 6% of that gap).", "lab_check": "No energy or level of this defect in an amorphous film was compared with a measurement, so those and their trends with composition are unchecked. In crystals, the enthalpies of making ZnF₂ and GaF₃ from their metals' oxides and F₂, with O₂ given off, were compared with measured ones, at 298 K and with r²SCAN's harmonic modes. HSE06's were 2.5% off (0.05 eV for each F; a root mean square), within our bar of 0.2 eV, r²SCAN's and DD-PBE0's 3%, and HISS's 6%. HSE06's gap of amorphous InGaZnO₄ is 21% under measured ones, and DD-PBE0's and HISS's are 8 to 9% over.", "cell": {"atoms": "In24 Ga24 Zn24 O96", "side_Å": 13.27, "film's_density_g/cm³": 5.53}, "site": "cell 6, site 156, an O that was chosen at random, apart from its cell's others", "cell's_gap_eV": {"r²SCAN": 1.4, "HSE06": 2.57, "DD-PBE0": 3.68, "HISS": 3.44, "HSE06, relaxed": 2.65}, "calculated_static_permittivity_in_the_correction": 11.0, "charges": [{"charge": "−1", "starting_structures": "45", "it_is": "a fluoride ion", "its_anions": [{"atom": "F", "its_metals_(and_how_many_O_each_has)": "Zn at 2.13 Å (4 O), In at 2.16 Å (6 O), In at 2.38 Å (5 O)", "Bader_charge_e": -0.8}], "from_the_chosen_site_Å": 2.13, "film's_change": {"furthest_move": "O by 0.52 Å", "move_over_0.5_Å": "2 O", "bonds_made": "1 In–O"}, "atoms_within_3.5_Å_xyz": "F 0.00 0.00 0.00; Zn 0.77 -1.39 1.42; In 0.61 1.74 1.12; In -0.05 0.81 -2.23; O -0.99 -1.10 -2.17; O -0.21 0.10 2.62; O 0.06 2.50 -0.90; O 1.58 -2.12 -0.28; O 2.64 0.96 0.59; Zn 2.89 -0.53 -0.74; Zn -1.84 2.41 -0.30; O 1.93 0.09 -2.38; O -2.52 1.09 -1.56; O -1.42 2.38 1.55; Ga -2.70 -0.72 -1.57; O -0.74 -2.64 1.91; In 0.04 -2.86 -1.76; O -3.18 -1.31 0.14", "its_own_atoms'_wavenumbers_cm⁻¹": [376, 296, 185], "formation_energy_eV": {"r²SCAN": -3.28, "HSE06": -3.2, "DD-PBE0": -3.72, "HISS": -3.77, "HSE06, relaxed": -3.23}, "of_which_the_images'_correction_in_r²SCAN_eV": 0.13, "to_add_for_a_free_energy_eV": {"against": "1 bar of F₂", "100 °C": 0.33}}], "note_on_the_runs": "A run of rough relaxations has up to four, with the time of all and the steps of the longest.", "run_times": ["rough r²SCAN relaxations of a search, in our DFT code, 13 runs (168 to 169 atoms): 63 to 1,592 s each on 4 vCPUs (AMD EPYC, Intel Xeon).", "relaxations with a learned potential, and not DFT (169 atoms): 6 s on one shared H100.", "r²SCAN relaxation and single point, in our DFT code, 2 runs (168 to 169 atoms): 162 to 211 s each on 8 vCPUs (AMD EPYC).", "single points in HSE06, DD-PBE0, HISS, with the search for lower states, in our DFT code (169 atoms): 48 s on one H100.", "HSE06 relaxation and single point, in our DFT code (169 atoms): 28 s on one H100.", "r²SCAN force constants by finite differences, in our DFT code, 2 runs (168 to 169 atoms): 282 to 321 s each on 8 vCPUs (AMD EPYC, Intel Xeon).", "the molecule F₂ in each method, with its modes, in our DFT code (2 atoms): 455 s on 8 vCPUs (Intel Xeon).", "rough r²SCAN relaxations of a search, in our DFT code (168 atoms): 55 s on 8 vCPUs (AMD EPYC).", "single points in HSE06, DD-PBE0, HISS, with the search for lower states, in our DFT code (168 atoms): 51 s on one H200.", "HSE06 relaxation and single point, in our DFT code (168 atoms): 20 s on one H200.", "single points in r²SCAN, HSE06, DD-PBE0, HISS, with the search for lower states, in our DFT code (168 atoms): 166 s on one H200.", "single points in HSE06, with the search for lower states, in our DFT code (168 atoms): 36 s on one H200."]}